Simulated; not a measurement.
{"series": "Loss of a proton from Pb(II) with 1 × oxalate, at a net charge of q", "what_changes": "the net charge q, by protons", "about": "These values are gathered from the members' own records, and the series may have further members that aren't given here. A pair of members is compared in the methods that have both. The methods disagree on it if two put it in opposite orders, each by more than any stated margin, and it's otherwise too close to tell if one is within that margin. Signs are counted likewise. A percentage is null where the mean size is within the margin. Agreement between methods doesn't show that they're right.", "quantities": [{"quantity": "pKa, with 12 outer waters", "methods_and_checks": ["Single points in def2-TZVPD and SMD water, with any CCSD(T) in a local approximation (DLPNO) and near its basis limit, on B3LYP-D4's structures and vibrations of the lowest forms that a learned potential proposed, at 25 °C. Any CCSD(T) has ωB97M-V's outer waters. All methods share their arrangements, which scatter by about 6 kJ/mol a solute, so small differences between members may be chance. Against 183 pKa values of complexes and oxoacids that were measured, or follow from measured constants, ωB97M-V's values with 12 outer waters were 1.6 powers of ten off on average (26% of their mean size), with a mean error of −0.3. The other methods' average misses were: PBE0-D3(BJ) 2.2, r²SCAN-D4 2.6, CCSD(T) 2.1 (on 81). Between like-charged cases that differ only in the ion or the ligand, the 1548 changes were off by 55% of their measured mean size, and 90% of the 1221 of a power of ten or more had the right sign. Within one oxidation state, the 563 changes were off by 80% of their measured mean size, and 85% of the 362 of a power of ten or more had the right sign. The check of ωB97M-V, whose marks were 2 powers of ten, 50% and 85%, was missed. "], "members": [{"member": "q = +1", "note": "[Pb(C₂HO₄)(H₂O)₂]⁺ + H₂O ⇌ [Pb(C₂O₄)(H₂O)₃] + H⁺.", "ωB97M-V": -0.9, "PBE0-D3(BJ)": -1.3, "r²SCAN-D4": -1.8}, {"member": "q = 0", "note": "[Pb(C₂O₄)(H₂O)₃] ⇌ [Pb(C₂O₄)(OH)(H₂O)₂]⁻ + H⁺.", "ωB97M-V": 8.0, "PBE0-D3(BJ)": 7.5, "r²SCAN-D4": 5.9}], "agreement": {"margin": 0.5, "all methods": {"on_each_member's_sign": {"agree": 2, "disagree": 0}, "on_each_pair's_order": {"agree": 1, "disagree": 0}}, "PBE0-D3(BJ) against ωB97M-V": {"on_each_member's_sign": {"agree": 2, "disagree": 0}, "on_each_pair's_order": {"agree": 1, "disagree": 0}, "mean_difference": -0.45, "mean_absolute_difference_as_percent_of_the_mean_size": 10.1, "mean_absolute_difference_in_changes_between_members_as_percent_of_their_mean_size": 1.1}, "r²SCAN-D4 against ωB97M-V": {"on_each_member's_sign": {"agree": 2, "disagree": 0}, "on_each_pair's_order": {"agree": 1, "disagree": 0}, "mean_difference": -1.5, "mean_absolute_difference_as_percent_of_the_mean_size": 33.7, "mean_absolute_difference_in_changes_between_members_as_percent_of_their_mean_size": 13.5}}}, {"quantity": "pKa, with no outer waters", "methods_and_checks": ["Single points in def2-TZVPD and SMD water, with any CCSD(T) in a local approximation (DLPNO) and near its basis limit, on B3LYP-D4's structures and vibrations of the lowest forms that a learned potential proposed, at 25 °C. Each species' form was chosen by ωB97M-V, allowing for outer waters, and so needn't be its lowest without them, or in another method. Against 184 pKa values of complexes and oxoacids that were measured, or follow from measured constants, ωB97M-V's values with no outer waters were 3.7 powers of ten off on average (61% of their mean size), with a mean error of −1.6. The other methods' average misses were: PBE0-D3(BJ) 3.7, r²SCAN-D4 3.6, LC-ωPBE-D3(BJ) 3.8, CCSD(T) 4.3 (on 98). Between like-charged cases that differ only in the ion or the ligand, the 1583 changes were off by 91% of their measured mean size, and 87% of the 1256 of a power of ten or more had the right sign. Within one oxidation state, the 564 changes were off by 118% of their measured mean size, and 85% of the 363 of a power of ten or more had the right sign. The check of ωB97M-V, whose marks were 2 powers of ten, 50% and 85%, was missed. "], "members": [{"member": "q = +1", "note": "[Pb(C₂HO₄)(H₂O)₂]⁺ ⇌ [Pb(C₂O₄)(H₂O)₂] + H⁺.", "ωB97M-V": -2.2, "PBE0-D3(BJ)": 0.3, "r²SCAN-D4": -0.9, "LC-ωPBE-D3(BJ)": 0.3, "CCSD(T)": -1.2}, {"member": "q = 0", "note": "[Pb(C₂O₄)(H₂O)₂] ⇌ [Pb(C₂O₄)(OH)(H₂O)]⁻ + H⁺.", "ωB97M-V": 9.2, "PBE0-D3(BJ)": 11.7, "r²SCAN-D4": 10.0, "LC-ωPBE-D3(BJ)": 12.0, "CCSD(T)": 11.3}], "agreement": {"margin": 0.5, "all methods": {"on_each_member's_sign": {"agree": 1, "disagree": 0, "too_close_to_tell": 1}, "on_each_pair's_order": {"agree": 1, "disagree": 0}}, "PBE0-D3(BJ) against ωB97M-V": {"on_each_member's_sign": {"agree": 1, "disagree": 0, "too_close_to_tell": 1}, "on_each_pair's_order": {"agree": 1, "disagree": 0}, "mean_difference": 2.5, "mean_absolute_difference_as_percent_of_the_mean_size": 43.9, "mean_absolute_difference_in_changes_between_members_as_percent_of_their_mean_size": 0.0}, "r²SCAN-D4 against ωB97M-V": {"on_each_member's_sign": {"agree": 2, "disagree": 0}, "on_each_pair's_order": {"agree": 1, "disagree": 0}, "mean_difference": 1.05, "mean_absolute_difference_as_percent_of_the_mean_size": 18.4, "mean_absolute_difference_in_changes_between_members_as_percent_of_their_mean_size": 4.4}, "LC-ωPBE-D3(BJ) against ωB97M-V": {"on_each_member's_sign": {"agree": 1, "disagree": 0, "too_close_to_tell": 1}, "on_each_pair's_order": {"agree": 1, "disagree": 0}, "mean_difference": 2.65, "mean_absolute_difference_as_percent_of_the_mean_size": 46.5, "mean_absolute_difference_in_changes_between_members_as_percent_of_their_mean_size": 2.6}, "CCSD(T) against ωB97M-V": {"on_each_member's_sign": {"agree": 2, "disagree": 0}, "on_each_pair's_order": {"agree": 1, "disagree": 0}, "mean_difference": 1.55, "mean_absolute_difference_as_percent_of_the_mean_size": 27.2, "mean_absolute_difference_in_changes_between_members_as_percent_of_their_mean_size": 9.6}}}]}